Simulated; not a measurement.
{"formula": "Mg4Ag2Al", "space_group": "R-3m", "property": "Bader charges", "method": {"name": "r²SCAN, with Bader's analysis of the density", "program": "our DFT code", "known_error": "In our tests on over 100 crystals, our DFT code's and VASP's mean charges of an element differed by 0.01 e in the median, and by about 0.3 e at most, in perchlorates, where our DFT code's match a calculation with all the electrons."}, "notes": ["Sites are numbered by element in the order of the structure's list, and are given only where an element's atoms differ by 0.05 e or more.", "A Bader charge is not an oxidation state: in a salt it's usually smaller, and in an alloy it also counts how the atoms share the space.", "Our own script averages the atoms' charges, and gives any maximum of the density on a bond between two like atoms of a non-metal or metalloid to those atoms.", "Electrons between the atoms, as in an electride, count as an atom's unless the density has a maximum there."], "values": {"mean_charges_e": {"Mg": 1.47, "Ag": -2.43, "Al": -1.04}, "charges_of_unlike_sites_e": {"Mg1": 1.43, "Mg2": 1.51}, "mean_basin_volumes_Å3": {"Mg": 7.7, "Ag": 40.4, "Al": 27.4}}, "structure": {"cell": {"a": 4.651, "c": 22.248}, "sites": [["Mg", "6c", 0, 0, 0.1309], ["Mg", "6c", 0, 0, 0.3858], ["Ag", "6c", 0, 0, 0.2562], ["Al", "3a", 0, 0, 0]], "relaxed_in": "r²SCAN", "starting_structure": "a calculated one from the Alexandria database"}, "ground_state": {"method": "r²SCAN", "program": "our DFT code", "energy_above_hull_meV_per_atom": 82, "magnetic_order": "none"}, "run_times": {"this_property": ["Our DFT code, r²SCAN single point with Bader charges (7 atoms, 864 k-points): 16 s on 4 vCPUs (AMD EPYC)."]}}